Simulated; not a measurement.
{"material": "amorphous Pb₂₆Al₁₇Bi₁₂Te₄₅ oxide", "nominal_atomic_percent": {"Al": 6.55, "Bi": 4.62, "O": 61.46, "Pb": 10.02, "Te": 17.34}, "how_its_cells_were_made": "The learned potential PET-MAD-S 1.6 cooled 6 melts of about 100 atoms (starting temperature 3200 to 3500 K) at 71 to 77 K/ps, with its pressure corrected to DFT's, to 45% of their starting temperature, and then to 300 K in a few ps. VASP, in r²SCAN+rVV10 without spin, then relaxed each glass's atoms and volume at 0 K. Springs kept the hot anions from pairing. So fast a quench leaves more disorder than a real glass has, and the composition may really crystallise or unmix.", "cell": "Number 5 of 6. One cell's values scatter about the glass's.", "atoms_in_the_cell": {"Al": 7, "Bi": 5, "O": 62, "Pb": 10, "Te": 17}, "structure": {"method": "A learned potential's quench, last relaxed in r²SCAN+rVV10 by our DFT code.", "cubic_cell_side_angstrom": 11.923, "positions_angstrom": {"Al": [[7.85, 1.62, 10.74], [0.67, 0.0, 11.16], [2.13, 9.02, 10.73], [4.7, 10.5, 0.46], [10.31, 4.8, 5.65], [9.99, 0.51, 0.98], [1.57, 1.57, 9.14]], "Bi": [[7.59, 10.18, 2.64], [7.99, 4.2, 8.35], [7.39, 3.27, 5.1], [3.22, 4.41, 1.78], [4.81, 5.36, 6.31]], "O": [[6.14, 9.33, 0.28], [7.28, 0.28, 3.59], [7.22, 10.15, 7.7], [9.63, 9.31, 6.83], [3.75, 1.88, 1.16], [4.2, 7.32, 4.41], [10.05, 2.0, 2.01], [8.65, 4.59, 11.83], [2.96, 9.74, 4.27], [2.01, 8.57, 9.0], [0.04, 1.75, 4.29], [2.8, 6.77, 6.99], [3.78, 9.38, 11.2], [9.4, 1.48, 11.49], [9.12, 3.74, 6.6], [0.17, 4.59, 5.34], [4.11, 7.03, 9.52], [11.66, 0.05, 0.67], [2.31, 3.1, 9.4], [5.94, 11.42, 1.55], [9.86, 3.69, 4.16], [10.42, 4.06, 9.38], [2.65, 6.48, 2.29], [7.73, 9.8, 4.93], [4.54, 11.73, 3.74], [4.39, 4.53, 8.39], [11.25, 5.93, 11.65], [5.16, 2.43, 4.78], [10.68, 5.86, 7.18], [7.07, 6.91, 10.55], [9.84, 10.93, 9.67], [5.47, 6.21, 2.13], [7.97, 2.34, 9.18], [5.99, 8.8, 3.3], [3.23, 10.57, 1.54], [8.9, 10.95, 0.43], [9.64, 6.23, 4.81], [5.44, 7.28, 7.12], [6.43, 3.56, 6.99], [0.73, 10.09, 3.06], [1.6, 4.87, 0.43], [3.07, 0.83, 5.74], [6.73, 2.4, 11.86], [10.18, 8.7, 3.08], [1.45, 3.71, 2.87], [0.02, 1.17, 9.95], [1.56, 7.62, 11.64], [5.89, 8.96, 9.55], [6.85, 5.27, 4.95], [5.73, 0.42, 6.71], [4.72, 11.86, 11.22], [10.05, 11.35, 2.58], [9.74, 6.81, 9.54], [2.45, 0.14, 8.34], [2.84, 4.83, 4.88], [2.21, 0.93, 10.92], [7.28, 11.89, 10.26], [0.89, 10.27, 10.7], [7.33, 3.92, 2.32], [4.05, 4.42, 11.22], [11.74, 11.23, 7.65], [0.79, 1.78, 7.39]], "Pb": [[5.09, 9.6, 5.25], [5.29, 11.13, 8.83], [10.38, 1.14, 8.4], [10.79, 8.03, 5.2], [7.87, 6.24, 3.3], [1.98, 6.89, 4.72], [10.83, 3.36, 11.7], [7.41, 7.74, 8.21], [9.08, 6.9, 11.69], [11.48, 9.39, 8.83]], "Te": [[1.5, 3.4, 4.74], [3.96, 1.65, 11.26], [3.65, 8.09, 8.02], [8.45, 10.7, 6.4], [10.15, 1.84, 3.88], [5.41, 7.86, 11.07], [4.55, 1.82, 6.47], [11.2, 5.74, 8.98], [6.88, 4.21, 0.55], [1.4, 0.09, 6.73], [4.44, 7.69, 2.54], [3.07, 4.85, 9.68], [2.57, 11.19, 3.18], [11.15, 9.9, 1.97], [8.34, 10.38, 10.66], [0.73, 6.47, 0.92], [5.7, 0.95, 2.79]]}}, "density": {"method": "The volume that VASP's r²SCAN+rVV10 gave after the learned potential's quench.", "known_error": "It was 4% from the measured density (root mean square) in 45 oxide glasses and dense films.", "g_per_cm3": 6.34}, "thermal_conductivity": {"method": "Calculated by the harmonic theory of Allen and Feldman, in r²SCAN+rVV10 without spin, by our plane-wave PAW DFT code. That relaxed the cell's atoms again at its volume, to 0.003 eV/Å, and found its force constants by perturbation theory, at 500 eV and Γ. They were interpolated to 4×4×4 wavevectors, with the long-ranged forces of the Born charges. A mode's diffusivity sums its couplings to the others by the heat flux, and we gave that sum's delta function a Gaussian's standard deviation of 0.89 meV, which is four spacings of the lower half of the modes. The modes have Bose–Einstein statistics, and the structure is frozen at every temperature. Anharmonicity, the long free paths of sound waves, any electrons' heat and a film's interfaces are left out.", "known_error": "It usually reads low, and it failed its check on films. For about 55 bulk oxide glasses at room temperature, it gave a median 0.8 of the measured value, and 0.65 to 1.1 for eight in ten. About a quarter of those were measured as diffusivities, which we multiplied by our own heat capacities. For 19 oxide and nitride films the median was 0.8 too, but that range was 0.5 to 1.6, and it predicted the changes between one laboratory's films no better than assuming none. In–Zn and In–Ga–Zn oxides read 0.45 to 0.75, and no oxide of Hf or Zr could be checked. Other temperatures are nearly unchecked, and the cold values can be much lower still, as Si₃N₄'s was at 100 K.", "at_300_k_w_per_m_k": 0.418, "along_x_y_and_z_at_300_k_w_per_m_k": [0.441, 0.383, 0.43], "by_temperature_w_per_m_k": {"100 K": 0.254, "150 K": 0.319, "200 K": 0.363, "250 K": 0.395, "300 K": 0.418, "400 K": 0.446, "500 K": 0.463, "600 K": 0.472}}, "dielectric_response": {"method": "Perturbation theory in r²SCAN+rVV10 by our DFT code, on a shifted 2×2×2 mesh, with the ions' part from the harmonic modes at Γ. One soft mode can dominate that part in a cell.", "known_error": "These weren't themselves checked against measurements. In 356 oxide cells both constants were a median 2% above those of a method in VASP, whose static constant erred by about 25% against measured oxides. That one was 1.6 to 1.8 times too high for five of nine films with much La or Zr, and only 0.4 to 0.6 of the four highest measured constants, those of Nb₂O₅, SrTa₂O₆, LaLuO₃ and a bismuth borate.", "electronic_dielectric_constant": 4.34, "static_dielectric_constant": 18.5, "mean_born_charges_e": {"Al": 3.06, "Bi": 4.06, "O": -2.19, "Pb": 3.06, "Te": 3.72}}, "run_times": ["r²SCAN+rVV10 relaxation, perturbation theory with a field and Allen–Feldman sums in our DFT code (101 atoms): 764 s on 16 vCPUs (AMD EPYC)."]}